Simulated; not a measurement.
{"formula": "Tl2HgBr8", "space_group": "C2/m", "property": "refractive index and optical absorption", "method": {"name": "r²SCAN+rVV10 by independent particles, moved to HSE06's gap, without excitons, local fields, phonons or spin–orbit coupling", "program": "dft", "known_error": "In our tests on 54 crystals with direct gaps over 1.2 eV, it missed the refractive index measured below the gap by 3% on average, while Abbe numbers were about a quarter too high, and absorption near the edge was often only half the measured."}, "notes": ["Local fields would lower the index and the absorption most for light polarised perpendicular to its chains. If p, d or f levels of Tl and Hg form a band edge, spin–orbit coupling mixes them, which can brighten a weak or forbidden transition, though not one that parity forbids, and can shrink the spread between polarisations.", "The onsets share the error of HSE06's gap. In our tests on 150 semiconductors to which it gave 1 to 4 eV, HSE06 missed the measured gap by 0.3 eV on average, and was up to about 1 eV too narrow in ionic ones.", "The remaining notes are on the crystal's structure and ground state.", "The gap of a halide in r²SCAN+rVV10 is typically 25 to 35% too narrow, by our tests."], "caution": "Some of these results are doubtful; see the notes after them.", "structure": {"cell": {"a": 14.177, "b": 7.833, "c": 6.643, "beta": 92.96}, "sites": [["Tl", "4i", 0.1824, 0, 0.6107], ["Hg", "2a", 0, 0, 0], ["Br", "4i", 0.1832, 0, 0.2189], ["Br", "4i", 0.3539, 0, 0.7382], ["Br", "8j", 0.0768, 0.2461, 0.7521]], "relaxed_in": "r²SCAN+rVV10", "starting_structure": "a calculated one from the Alexandria database"}, "values": {"refractive_index_at_long_wavelengths": 2.14, "electronic_permittivity": 4.57, "refractive_index_at_589_nm": 2.33, "refractive_index_at_589_nm_by_polarisation": {"along b": 2.25, "nearly perpendicular to the ab plane": 2.33, "at 6° from a": 2.41}, "birefringence_at_long_wavelengths": 0.15, "birefringence_at_589_nm": 0.157, "abbe_number": null, "onset_of_direct_absorption_at_1_per_μm_eV": 2.34, "onset_above_band_gap_eV": 0.15, "onset_of_direct_absorption_at_10_per_μm_eV": 3.05, "direct_absorption_at_589_nm_per_μm": 0, "efficiency_of_an_ideal_solar_cell_0.5_μm_thick_by_direct_absorption_percent": 14.6}, "ground_state": {"method": "r²SCAN+rVV10", "program": "dft", "energy_above_hull_meV_per_atom": 53, "magnetic_order": "none"}, "notes_on_the_results": {"notes": ["Every transition is moved up by 0.73 eV, which makes the least direct gap 2.27 eV, as in HSE06. The band gap in HSE06 is 2.19 eV, and without phonons nothing is absorbed between the two.", "The transition across r²SCAN+rVV10's least direct gap, at Γ, is weak: its Kane energy 2|p|²/m is 0.73 eV, as a mean over polarisations. That is summed over the 2 transitions within about 0.03 eV of the lowest. The first transition at that point whose mean Kane energy is 1 eV or more lies 0.14 eV higher.", "Some polarisation reaches 1 per μm at 2.27 eV, and at 2.53 eV all of them do, a spread of 0.26 eV. The first polarisation lies along b and the last at 28° from a, 90° apart.", "Up to 9 eV, the mean ε₂, smoothed by 0.1 eV, has peaks of 4.6 at 4.7 eV, 1.7 at 6.5 eV and 4.8 at 8.4 eV.", "The mean index rises by 0.2228 from 656 to 486 nm, for an Abbe number of 6.0, which doesn't count, since the crystal absorbs at or near those wavelengths.", "Sunlight (AM1.5G) offers 10.8 mA/cm² above the band gap of 2.19 eV, of which a film 500 nm thick on a mirror, with no reflection at its front, absorbs 8.4 by direct transitions. With only the radiative loss of a perfect absorber with that gap, a film's efficiency would be 14.6%.", "Spin–orbit coupling, which is left out, narrows the least direct gap by 0.11 eV, and may move the onsets by as much.", "The remaining notes are on the crystal's structure and ground state.", "The crystal's relaxation moved far from the starting structure."]}, "run_times": {"this_property": ["HSE06 single point with band energies (11 atoms, 48 k-points, bands at 3 k-points): 20 s on 16 vCPUs (Intel Xeon).", "r²SCAN+rVV10 single point with independent-particle optics (11 atoms, 48 k-points, 24-point k-mesh for the optics, 115 bands, k·p interpolation between the k-points): 43 s on 4 vCPUs (AMD EPYC).", "r²SCAN+rVV10 single point with independent-particle optics (11 atoms, 48 k-points, 1 k-point for the optics, 23 empty bands): 24 s on 4 vCPUs (AMD EPYC).", "Together these used 9.8 vCPU-minutes."]}}